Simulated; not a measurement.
{"formula": "CuGaTe2", "space_group": "I-42d", "property": "point defect", "of": {"defect": "interstitial H"}, "method": {"name": "HSE06 supercell at one k-point, with the atoms held where r²SCAN+rVV10 left them after a search in PBEsol, and corrected for its size", "program": "VASP 6.6.1, with our DFT code for the band gap and the permittivities, and pydefect 0.10.1 for the correction", "known_error": "Hydrogen's levels were 0.09 eV from measured ones on average in eight semiconductors."}, "notes": ["Charges from +1 to −3 were calculated, in a supercell of 48 atoms whose images lie 11.2 Å apart. There, at one mean-value k-point, away from Γ, VASP relaxed 15 defect structures with PBEsol, and then, with r²SCAN+rVV10, the best at each charge that the defect held. A relaxation stops, often at its first step in the second functional, once it is predicted to gain under 4 meV more in the first or 8 meV in the second, and that gain is counted. One that runs out of steps may have up to 50 meV left. The size correction (after Kumagai and Oba) uses a static permittivity of 13.0 to 13.7 by axis.", "Only its likeliest places were calculated, so a lower one may have been missed. Only the nearest neighbours are listed, so longer bonds may be left out.", "The remaining notes are on the crystal's structure and ground state.", "r²SCAN+rVV10 puts Cu's and Ag's filled d levels too high, so such a compound's gap is typically 0.6 to 1.1 eV too narrow, and can close.", "With spin–orbit coupling a gap in r²SCAN+rVV10 is usually too narrow, so it needn't be nearer the real one than the gap without."], "caution": "The crystal's structure or ground state is in some doubt; see the notes after the results.", "values": {"host_band_gap_eV": 1.39, "stable_charges": [1, -1], "transition_levels": [{"charges": "+1/-1", "above_valence_band_eV": 0.58, "below_conduction_band_eV": 0.81}]}, "structure": {"cell": {"a": 5.998, "c": 11.964}, "sites": [["Cu", "4a", 0, 0, 0], ["Ga", "4b", 0, 0, 0.5], ["Te", "8d", 0.2383, 0.25, 0.125]], "relaxed_in": "r²SCAN+rVV10", "starting_structure": "a calculated one from the Materials Project"}, "ground_state": {"method": "r²SCAN+rVV10", "program": "our DFT code", "energy_above_hull_meV_per_atom": 0, "magnetic_order": "none"}, "notes_on_the_results": {"notes": ["VASP then ran HSE06 on four of the defect's structures and on the perfect cell, with the atoms held. Those are the states that were stable in r²SCAN or might become so, and the hybrid hasn't tested any other charge. The valence-band top is the perfect cell's highest level, moved by r²SCAN's step from its k-point to the true top, and the gap of 1.4 eV is HSE06's by our DFT code. These values leave out spin–orbit coupling, which narrows the ground state's gap by 0.19 eV.", "As the Fermi level rises through the gap, the defect's charge goes from +1 to −1. (+1/−1) lies 0.58 eV above the valence-band top and 0.81 eV below the conduction-band bottom. It takes more than one electron at once (negative U), and there the charge 0 lies 0.23 eV higher.", "Counting from the valence-band top, the study from r²SCAN+rVV10's energies, in the same gap, has (+1/−1) at 0.54 eV.", "At a charge of +1, it has 1 Cu at 1.56 Å and 1 Te at 1.85 Å. At a charge of −1, it has 2 Ga at 1.71 to 1.86 Å.", "The remaining notes are on the crystal's structure and ground state.", "Learned potentials relaxed some other structures of this formula and put them higher, and DFT didn't calculate them, so one may still be lower."]}, "run_times": {"this_property": ["Our DFT code, r²SCAN single point, 2 runs (8 atoms): 7 s (75 k-points) and 12 s (200 k-points) on 4 vCPUs (AMD EPYC).", "Our DFT code, r²SCAN single point with band energies, 3 runs (8 atoms): from 9 s (147 k-points, bands at 3 k-points) to 21 s (147 k-points, bands at 70 k-points) on 4 vCPUs (AMD EPYC), summing to 39 s.", "Our DFT code, HSE06 single point with band energies (8 atoms, 75 k-points, bands at 2 k-points): 49 s on 16 vCPUs (AMD EPYC).", "Our DFT code, r²SCAN DFPT Γ-point phonons, permittivity and Born charges with their ground state (8 atoms, 147 k-points, further k-points of its own for the field's response): 54 s on 16 vCPUs (AMD EPYC).", "pydefect, finite-size charge corrections, 20 runs: 2 to 4 s each on 4 vCPUs, summing to 51 s.", "Its runs, timed or not, include those on the perfect crystal, and the semilocal search for the defect's structures."]}}